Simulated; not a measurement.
{"formula": "Ca2La3Bi3", "space_group": "P6_3/mcm", "property": "plasma frequency and Fermi velocity", "method": {"name": "r²SCAN+rVV10", "program": "The DFT code and BoltzTraP2 26.3.1", "known_error": "In our tests on 28 metals, its plasma frequencies missed the measured ones by 13% in the median and were mostly too high, most of all in the magnets Fe and FeSn, at 1.7 and 2.6 times the measured."}, "notes": ["BoltzTraP2 interpolated the bands from 112 irreducible k-points. The sums over the Fermi surface are at 300 K, without spin–orbit coupling. The plasma frequency is Drude's, unscreened. All electrons are taken to have one mean free path λ, which isn't calculated. Correlations that make electrons heavier are left out.", "These are the figures of the magnetic order that is given, and can change much with that order.", "The remaining notes are on the crystal's structure and ground state.", "r²SCAN+rVV10 can give a metal moments that are too large, or that the real one lacks, and can choose the wrong order."], "structure": {"cell": {"a": 9.479, "c": 6.794}, "sites": [["Ca", "4d", "1/3", "2/3", 0], ["La", "6g", 0.2467, 0, 0.25], ["Bi", "6g", 0.6067, 0, 0.25]], "relaxed_in": "r²SCAN+rVV10", "starting_structure": "a calculated one from the Alexandria database"}, "values": {"plasma_frequency_eV": 1.58, "rms_fermi_velocity_1e5_m_per_s": 3.05, "resistivity_times_mean_free_path_1e-16_ohm_m2": 66.7, "lowest_plasma_frequency_eV": 1.4, "highest_plasma_frequency_eV": 1.89, "resistivity_times_mean_free_path_along_best_axis_1e-16_ohm_m2": 49.8, "resistivity_times_mean_free_path_along_worst_axis_1e-16_ohm_m2": 80.4, "spin_polarisation_of_current_percent": 49}, "ground_state": {"method": "r²SCAN+rVV10", "program": "dft", "energy_above_hull_meV_per_atom": 56, "magnetic_order": "ferromagnetic"}, "notes_on_the_results": {"notes": ["The plasma frequency is 1.40 eV in the ab plane and 1.89 along c, with a root mean square of 1.58.", "The resistivity times λ is 80.4 × 10⁻¹⁶ Ω m² in the ab plane and 49.8 along c, with a harmonic mean of 66.7.", "The mean plasma frequency is 1.36 eV for the majority spin and 0.80 eV for the minority spin, which add in squares. In these sums the two spins have 0.24 and 0.10 states per eV and atom, with root-mean-square velocities of 3.13 and 2.85 × 10⁵ m/s. With one relaxation time, the current's spin polarisation is 49%, in favour of the majority spin."]}, "run_times": {"this_property": ["r²SCAN+rVV10 single point with band energies, 5 runs (16 atoms, 288 k-points, spin-polarised): from 42 s (bands at 20 k-points) to 2.5 min (bands at 320 k-points) on 16 vCPUs (AMD EPYC), summing to 7.3 min.", "BoltzTraP2, band interpolation and Boltzmann transport, 3 runs (16 atoms, 15 bands): from 3 s (112 irreducible k-points) to 4 s (48 irreducible k-points) on 4 vCPUs (AMD EPYC), summing to 11 s.", "Together these used 2.0 vCPU-hours."]}}